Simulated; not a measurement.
{"formula": "Na3Cd2PaS6", "space_group": "C2/m", "property": "refractive index and optical absorption", "method": {"name": "r²SCAN by independent particles, moved to HSE06's gap, without excitons, local fields, phonons or spin–orbit coupling", "program": "dft", "known_error": "In our tests on 54 crystals with direct gaps over 1.2 eV, it missed the refractive index measured below the gap by 3% on average, while Abbe numbers were about a quarter too high, and absorption near the edge was often only half the measured."}, "notes": ["If p, d or f levels of Pa form a band edge, spin–orbit coupling mixes them, which can brighten a weak or forbidden transition, though not one that parity forbids, and can shrink the spread between polarisations. r²SCAN misplaces the f levels of Pa, so the transitions from or to them are unreliable.", "The onsets share the error of HSE06's gap. In our three tests on gaps that end in an empty f level, HSE06 without spin–orbit coupling lay 0 to 1.1 eV above the measured optical gap.", "Coordinates of k are in the reciprocal axes of the conventional cell.", "The remaining notes are on the crystal's structure and ground state.", "Few compounds of Pa have been made, so a missing competing phase is likelier than usual.", "The gap in r²SCAN is typically 20 to 30% too narrow, by our tests.", "With spin–orbit coupling a gap in r²SCAN is usually too narrow, so it needn't be nearer the real one than the gap without."], "caution": "Some of these results are doubtful; see the notes after them.", "values": {"refractive_index_at_long_wavelengths": 2.3, "electronic_permittivity": 5.28, "refractive_index_at_589_nm": 2.43, "refractive_index_at_589_nm_by_polarisation": {"perpendicular to the ab plane": 2.32, "along b": 2.47, "along a": 2.48}, "birefringence_at_long_wavelengths": 0.114, "birefringence_at_589_nm": 0.155, "abbe_number": 12, "onset_of_direct_absorption_at_1_per_μm_eV": 3.17, "onset_above_band_gap_eV": 0.15, "onset_of_direct_absorption_at_10_per_μm_eV": 3.39, "direct_absorption_at_589_nm_per_μm": 0, "efficiency_of_an_ideal_solar_cell_0.5_μm_thick_by_direct_absorption_percent": 2.8}, "structure": {"cell": {"a": 6.725, "b": 11.648, "c": 7.049, "beta": 108.53}, "sites": [["Na", "2a", 0, 0, 0], ["Na", "4g", 0, 0.3294, 0], ["Cd", "4h", 0, 0.1662, 0.5], ["Pa", "2d", 0, 0.5, 0.5], ["S", "4i", 0.252, 0, 0.729], ["S", "8j", 0.2387, 0.3375, 0.7295]], "relaxed_in": "r²SCAN", "starting_structure": "a calculated one from the Alexandria database"}, "ground_state": {"method": "r²SCAN", "program": "dft", "energy_above_hull_meV_per_atom": 17, "magnetic_order": "none"}, "notes_on_the_results": {"notes": ["Every transition is moved up by 1.09 eV, which makes the least direct gap 3.05 eV, as in HSE06. The band gap in HSE06 is 3.01 eV, and without phonons nothing is absorbed between the two.", "The transition across r²SCAN's least direct gap, at a point near k = (0.35, 1, −0.36), is forbidden or nearly so: its Kane energy 2|p|²/m is under 0.01 eV. The first transition at that point whose mean Kane energy is 1 eV or more lies 2.63 eV higher.", "Some polarisation reaches 1 per μm at 3.16 eV, and at 3.33 eV all of them do, a spread of 0.17 eV. The first polarisation lies at 9° from a and the last nearly perpendicular to the ab plane, 85° apart.", "Up to 10 eV, the mean ε₂, smoothed by 0.1 eV, has peaks of 4.2 at 3.6 eV, 8.2 at 6.1 eV, 6.7 at 7.3 eV and 6.2 at 9.6 eV.", "Sunlight (AM1.5G) offers 1.8 mA/cm² above the band gap of 3.01 eV, of which a film 500 nm thick on a mirror, with no reflection at its front, absorbs 1.1. With only the radiative loss of a perfect absorber with that gap, a film's efficiency would be 2.8%.", "Spin–orbit coupling, which is left out, narrows the least direct gap by 0.17 eV, and may move the onsets by as much."]}, "run_times": {"this_property": ["HSE06 single point with band energies (12 atoms, 36 k-points, bands at 4 k-points): 53 s on 16 vCPUs (AMD EPYC).", "r²SCAN single point with independent-particle optics (12 atoms, 80 k-points, 20-point k-mesh for the optics, 120 bands, k·p interpolation between the k-points): 97 s on 4 vCPUs (Intel Xeon).", "r²SCAN single point with independent-particle optics (12 atoms, 80 k-points, 1 k-point for the optics, 33 empty bands): 33 s on 4 vCPUs (Intel Xeon).", "Together these used 23 vCPU-minutes."]}}